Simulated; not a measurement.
{"formula": "ZrBr3", "space_group": "P6_3/mcm", "property": "surface energy and band edges", "of": {"face": "(1 1 -2 0)", "termination": "Br (out of 3 Br), with 2 Br (out of 3 Br) at 1.10 Å and 2 Zr at 2.21 Å beneath it as cut"}, "method": {"name": "r²SCAN+rVV10 on a slab, with HSE06 for the band edges that are marked so", "program": "dft"}, "notes": ["The cut isn't flat, but goes round some atoms.", "The cut breaks no bond between nearest neighbours.", "The slab is bare and stoichiometric. A learned potential (PET-OMat) chose its cut and starting positions, from which r²SCAN+rVV10 relaxed it, with its middle held.", "The remaining notes are on the crystal's structure and ground state.", "r²SCAN+rVV10 can choose the wrong magnetic order, or give one to a crystal that really has none."], "caution": "Some of these results are doubtful; see the notes after them.", "structure": {"cell": {"a": 6.748, "c": 6.211}, "sites": [["Zr", "2b", 0, 0, 0], ["Br", "6g", 0.3267, 0, 0.25]], "relaxed_in": "r²SCAN+rVV10", "starting_structure": "a calculated one from the Materials Project", "slab": {"atoms": 48, "thickness_A": 20.2, "surface_cell": {"a": 6.21, "b": 11.69, "gamma": 90.0}}}, "values": {"surface_energy_J_per_m2": null, "ionisation_energy_eV": null, "electron_affinity_eV": null}, "ground_state": {"method": "r²SCAN+rVV10", "program": "dft", "energy_above_hull_meV_per_atom": 0, "magnetic_order": "antiferromagnetic"}, "notes_on_the_results": {"notes": ["The slab, or the cell that it's set against, may not have kept the crystal's state of spins and orbitals, since the slab has under a quarter of that cell's gap. So its figures are unreliable, and none is given as a value.", "The remaining notes are on the crystal's structure and ground state.", "In r²SCAN+rVV10, a gap as narrow as this crystal's is often half the real one, or less."], "on_the_method": {"known_error": "None applies, since it gives no value."}}, "run_times": {"this_property": ["The learned potential PET-OMat, first guess at the structure, which DFT may not use (16 atoms): 8 s on 4 vCPUs (AMD EPYC).", "The learned potential PET-OMat, screening and relaxations of candidate slabs, 3 runs (at most 96 atoms): from 77 s (1 face) to 6.1 min (13 faces) on 16 vCPUs, summing to 8.9 min.", "r²SCAN+rVV10 relaxation in a fixed cell, 8 runs (spin-polarised, cell with vacuum): from 17 s (16 atoms, 16 k-points, 3 steps) to 6.1 min (48 atoms, 8 k-points, 8 steps) on 16 vCPUs (AMD EPYC), summing to 18 min.", "r²SCAN+rVV10 single point, 19 runs: from 6 s (16 atoms, 75 k-points, spin-polarised) to 2.9 min (80 atoms, 10 k-points, spin-polarised, cell with vacuum) on 16 vCPUs, summing to 11 min.", "r²SCAN+rVV10 single point, 3 runs (16 atoms): from 9 s (9 k-points, cell with vacuum) to 15 s (75 k-points) on 4 vCPUs (AMD EPYC), summing to 35 s.", "r²SCAN+rVV10 single point with band energies, 5 runs: from 9 s (16 atoms, 75 k-points, bands at 1 k-point, spin-polarised) to 2.1 min (80 atoms, 10 k-points, bands at 14 k-points, cell with vacuum) on 16 vCPUs (AMD EPYC), summing to 3.6 min.", "r²SCAN+rVV10 single point with band energies (16 atoms, 18 k-points, bands at 1 k-point, spin-polarised): 15 s on 4 vCPUs (AMD EPYC).", "HSE06 single point with band energies (16 atoms, 18 k-points, bands at 3 k-points, spin-polarised): 28 s on 16 vCPUs (AMD EPYC).", "HSE06 single point, 3 runs (cell with vacuum): from 39 s (16 atoms, 9 k-points) to 1.8 min (48 atoms, 3 k-points) on 16 vCPUs, summing to 3.8 min.", "Together these used 12 vCPU-hours.", "These runs were for 3 cuts of its faces together."]}}